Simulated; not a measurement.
{"formula": "KZnP", "space_group": "P-6m2", "property": "Bader charges", "method": {"name": "r²SCAN+rVV10, with Bader's analysis of the density", "program": "our DFT code", "known_error": "In our tests on over 100 crystals, our DFT code's and VASP's mean charges of an element differed by 0.01 e in the median, and by about 0.3 e at most, in perchlorates, where our DFT code's match a calculation with all the electrons."}, "notes": ["A Bader charge is not an oxidation state: in a salt it's usually smaller, and in an alloy it also counts how the atoms share the space.", "Our own script averages the atoms' charges, and gives any maximum of the density on a bond between two like atoms of a non-metal or metalloid to those atoms.", "The remaining notes are on the crystal's structure and ground state.", "The gap in r²SCAN+rVV10 is typically 20 to 30% too narrow, by our tests."], "values": {"mean_charges_e": {"K": 0.77, "Zn": 0.43, "P": -1.19}, "mean_basin_volumes_Å3": {"K": 21.3, "Zn": 18.5, "P": 31.7}}, "structure": {"cell": {"a": 4.04, "c": 5.06}, "sites": [["K", "1a", 0, 0, 0], ["Zn", "1d", "1/3", "2/3", 0.5], ["P", "1f", "2/3", "1/3", 0.5]], "relaxed_in": "r²SCAN+rVV10", "starting_structure": "a calculated one from the Alexandria database"}, "ground_state": {"method": "r²SCAN+rVV10", "program": "our DFT code", "energy_above_hull_meV_per_atom": 8, "magnetic_order": "none"}, "notes_on_the_results": {"notes": ["The remaining notes are on the crystal's structure and ground state.", "The crystal lies 8 meV per atom above another structure of this formula, a measured one (COD 7221374) in space group P6_3/mmc."]}, "run_times": {"this_property": ["Our DFT code, r²SCAN+rVV10 single point with Bader charges (3 atoms, 648 k-points): 14 s on 4 vCPUs (Intel Xeon)."]}}